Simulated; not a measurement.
{"formula": "Ca2NiGa7", "space_group": "P-4m2", "property": "optical response and colour of a metal", "method": {"name": "r²SCAN", "program": "dft", "known_error": "In our tests on 21 metals, its reflectance near 633 nm missed the measured one by 4 percentage points in the median, but by 19 to 28 in copper, TiN and AuAl₂, and in an earlier test by 38 in VN."}, "notes": ["The spectrum is that of independent particles, without local fields or spin–orbit coupling. The free electrons' damping isn't calculated, but taken as 0.1 eV. The transitions between bands are smeared by 0.1 eV, and their lifetimes, which would smooth peaks and dips, are left out.", "A reflectance is a flat surface's at normal incidence, and the colour is that of its mirror reflection in daylight. They and ε are means over polarisations. The film is free-standing and has that mean ε, and the sunlight is AM1.5G. The sphere is far smaller than the wavelength, and a value for a range is a mean over photon energy. The dip is the lowest clear local minimum from 390 to 750 nm, and its place is only rough.", "The lowest plasmon is taken as the first energy at which ε₁ rises through zero with an ε₂ under 2, or under 5 if that zero is sharp. The strongest peak of energy loss can lie far higher. Over 8 eV ε₁ often grazes zero, so the plasmon can be many eV wide, and another zero could have counted. Its energy hasn't been tested against measurement."], "structure": {"cell": {"a": 4.16, "c": 10.779}, "sites": [["Ca", "2g", 0, 0.5, 0.2393], ["Ni", "1a", 0, 0, 0], ["Ga", "1b", 0.5, 0.5, 0], ["Ga", "1c", 0.5, 0.5, 0.5], ["Ga", "1d", 0, 0, 0.5], ["Ga", "2g", 0, 0.5, 0.6429], ["Ga", "2g", 0, 0.5, 0.874]], "relaxed_in": "r²SCAN", "starting_structure": "a calculated one from the Alexandria database"}, "values": {"unscreened_plasma_energy_of_free_electrons_eV": 4.82, "least_unscreened_plasma_energy_over_polarisations_eV": 3.25, "polarisation_of_plasmon_and_onset": "across c", "lowest_plasmon_eV": 13.77, "interband_onset_eV": null, "reflectance_percent": {"450 nm": 58, "550 nm": 61, "633 nm": 58, "650 nm": 58}, "permittivity_at_633_nm": {"ε1": 2.7, "ε2": 30}, "dip_in_reflectance": {"wavelength_nm": 470, "reflectance_percent": 57}, "interband_ε2": {"0.5 eV": 43, "0.75 eV": 32, "1 eV": 24, "1.25 eV": 20, "1.5 eV": 17, "2 eV": 28, "3 eV": 17, "5 eV": 7.0}, "colour_CIELAB": {"L*": 82, "a*": -2, "b*": 1, "C*": 2}, "sunlight_absorbed_by_an_opaque_piece_percent": 40, "daylight_through_a_10_nm_film_percent": 16, "width_of_hyperbolic_range_eV": 0.0, "absorption_of_a_small_sphere_in_water_um2_per_um3": {"400 to 700 nm": 11, "700 to 1350 nm": 5.6}, "mean_interband_ε2_from_800_to_2500_nm": 26}, "ground_state": {"method": "r²SCAN", "program": "dft", "energy_above_hull_meV_per_atom": 59, "magnetic_order": "none"}, "notes_on_the_results": {"notes": ["The free electrons' plasma energy is 4.82 eV (5.4 across c and 3.3 along c). The plasmon is given for light polarised across c, where the crystal conducts best. That polarisation's ε₁ first rises through zero at 1.38 eV, but with an ε₂ of 13 that is too damped to count as a plasmon. The lowest zero that is sharp, or has little loss, is the plasmon at 13.77 eV.", "Up to 8 eV, the mean ε₂ of the transitions between bands has a local peak of 30 at 1.9 eV. For light polarised across c, the ε₂ of the transitions between bands is already over 1 at 0.3 eV, the lowest energy that is looked at, so no onset is given. A clear window, in which it stays under 1 just above the plasmon, is looked for only where the plasmon lies under 5 eV.", "At 633 nm, depending on the polarisation, it reflects 60% across c and 56% along c, a contrast of 4 points.", "Between 0.5 and 5 eV, a small sphere of it in water absorbs with its most prominent peak at 1.36 eV, where its cross-section for each volume is 8.6 μm² per μm³ and ε is −1.1 + 14i for the polarisation that absorbs most. By 5 eV that cross-section has risen further, to 66. The sphere's plasmon needs ε₁ near −3.5 and a small ε₂.", "From 0.74 eV to 1.38 eV, ε₁ is negative for one polarisation and positive for another, and that is the widest of several such stretches. But to count as hyperbolic it has to be larger in size than ε₂ in both, and no such range is 0.05 eV wide. Within that stretch it comes nearest at 1.12 eV, where ε is −14 + 20i across c and 8.0 + 32i along c."]}, "run_times": {"this_property": ["r²SCAN single point with independent-particle optics (10 atoms, 324 k-points, 162-point k-mesh for the optics, 136 bands, k·p interpolation between the k-points): 1.7 min on 4 vCPUs (AMD EPYC)."]}}